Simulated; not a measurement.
{"formula": "Sc4Pd2CuAu", "space_group": "R-3m", "property": "Bader charges", "method": {"name": "r²SCAN, with Bader's analysis of the density", "program": "our DFT code", "known_error": "In our tests on over 100 crystals, our DFT code's and VASP's mean charges of an element differed by 0.01 e in the median, and by about 0.3 e at most, in perchlorates, where our DFT code's match a calculation with all the electrons."}, "notes": ["A Bader charge is not an oxidation state: in a salt it's usually smaller, and in an alloy it also counts how the atoms share the space.", "Our own script averages the atoms' charges, and gives any maximum of the density on a bond between two like atoms of a non-metal or metalloid to those atoms.", "Electrons between the atoms, as in an electride, count as an atom's unless the density has a maximum there.", "The values leave out spin–orbit coupling."], "structure": {"cell": {"a": 4.669, "c": 22.938}, "sites": [["Sc", "6c", 0, 0, 0.1225], ["Sc", "6c", 0, 0, 0.3728], ["Pd", "6c", 0, 0, 0.2512], ["Cu", "3a", 0, 0, 0], ["Au", "3b", 0, 0, 0.5]], "relaxed_in": "r²SCAN", "starting_structure": "a calculated one from the Alexandria database"}, "values": {"mean_charges_e": {"Sc": 1.59, "Pd": -1.68, "Cu": -1.23, "Au": -1.78}, "mean_basin_volumes_Å3": {"Sc": 11.1, "Pd": 25.7, "Cu": 21.2, "Au": 27.6}}, "ground_state": {"method": "r²SCAN", "program": "our DFT code", "energy_above_hull_meV_per_atom": 11, "magnetic_order": "none"}, "run_times": {"this_property": ["Our DFT code, r²SCAN single point with Bader charges (8 atoms, 784 k-points): 23 s on 4 vCPUs (AMD EPYC)."]}}